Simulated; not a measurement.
{"formula": "Ba4Pt", "space_group": "Cmce", "property": "plasma frequency and Fermi velocity", "method": {"name": "r²SCAN+rVV10", "program": "The DFT code and BoltzTraP2 26.3.1", "known_error": "In our tests on 28 metals, its plasma frequencies missed the measured ones by 13% in the median and were mostly too high, most of all in the magnets Fe and FeSn, at 1.7 and 2.6 times the measured."}, "notes": ["BoltzTraP2 interpolated the bands from 483 irreducible k-points. The sums over the Fermi surface are at 300 K, without spin–orbit coupling. The plasma frequency is Drude's, unscreened. All electrons are taken to have one mean free path λ, which isn't calculated. Correlations that make electrons heavier are left out.", "These are the figures of the magnetic order that is given, and can change much with that order.", "The remaining notes are on the crystal's structure and ground state.", "r²SCAN+rVV10 can give a metal moments that are too large, or that the real one lacks, and can choose the wrong order."], "caution": "The crystal's structure or ground state is in some doubt; see the notes after the results.", "structure": {"cell": {"a": 8.918, "b": 15.802, "c": 7.457}, "sites": [["Ba", "8e", 0.25, 0.0771, 0.25], ["Ba", "8f", 0, 0.1643, 0.7805], ["Pt", "4a", 0, 0, 0]], "relaxed_in": "r²SCAN+rVV10", "starting_structure": "a calculated one from the Alexandria database"}, "values": {"plasma_frequency_eV": 1.47, "rms_fermi_velocity_1e5_m_per_s": 2.86, "resistivity_times_mean_free_path_1e-16_ohm_m2": 71.2, "lowest_plasma_frequency_eV": 1.16, "highest_plasma_frequency_eV": 1.87, "resistivity_times_mean_free_path_along_best_axis_1e-16_ohm_m2": 49.0, "resistivity_times_mean_free_path_along_worst_axis_1e-16_ohm_m2": 92.9, "spin_polarisation_of_current_percent": 5}, "ground_state": {"method": "r²SCAN+rVV10", "program": "dft", "energy_above_hull_meV_per_atom": 0, "magnetic_order": "ferromagnetic", "kind_of_order_is_decided_in_this_method": false}, "notes_on_the_results": {"notes": ["The plasma frequency is 1.87 eV along c, 1.30 along a and 1.16 along b, with a root mean square of 1.47.", "The resistivity times λ is 49.0 × 10⁻¹⁶ Ω m² along c, 91.1 along a and 92.9 along b, with a harmonic mean of 71.2.", "The mean plasma frequency is 1.07 eV for the majority spin and 1.02 eV for the minority spin, which add in squares. In these sums the two spins have 0.25 and 0.29 states per eV and atom, with root-mean-square velocities of 3.05 and 2.69 × 10⁵ m/s. With one relaxation time, the current's spin polarisation is 5%, in favour of the majority spin.", "The remaining notes are on the crystal's structure and ground state.", "The magnetic order is undecided, since no order with opposed spins was tried."]}, "run_times": {"this_property": ["r²SCAN+rVV10 single point with band energies, 7 runs (10 atoms, 200 k-points, spin-polarised): from 44 s (bands at 36 k-points) to 81 s (bands at 320 k-points) on 16 vCPUs (AMD EPYC), summing to 7.9 min.", "BoltzTraP2, band interpolation and Boltzmann transport, 4 runs (10 atoms): from 4 s (15 bands, 36 irreducible k-points) to 5 s (15 bands, 483 irreducible k-points) on 4 vCPUs (AMD EPYC), summing to 17 s.", "Together these used 2.1 vCPU-hours."]}}